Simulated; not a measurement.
{"formula": "Na2CdGe2Se6", "space_group": "Cc", "property": "relaxed structure and ground state", "method": {"name": "revPBE", "program": "dft", "in_general": "The crystal is relaxed with density functional theory in a plane-wave PAW code, using revPBE, a GGA functional, with spin. DFT starts from a learned potential's guess (PET-MAD or PET-OMat) where that lies near the starting structure, and from the starting structure too where the guess goes far. A few collinear magnetic orders are tried wherever a moment survives, and the relaxation keeps the starting symmetry unless such an order lowers it. All this is at 0 K, for perfectly ordered crystals, without zero-point energy, spin–orbit coupling, a Hubbard U or long-range dispersion forces."}, "values": {"volume_Å3_per_atom": 33.22, "density_g_per_cm3": 3.53, "formation_energy_eV_per_atom": -0.602, "band_gap_eV": 1.6, "least_direct_gap_eV": 1.6, "magnetic_order": "none"}, "structure": {"cell": {"a": 8.68, "b": 13.369, "c": 12.833, "beta": 101.01}, "sites": [["Na", "4a", 0, 0.105, 0], ["Na", "4a", 0.0001, 0.2912, 0.6727], ["Cd", "4a", 0.0211, 0.2294, 0.3194], ["Ge", "4a", -0.1102, 0.3569, 0.0457], ["Ge", "4a", 0.2363, 0.025, 0.7952], ["Se", "4a", -0.0195, 0.0297, 0.3012], ["Se", "4a", -0.04, 0.4265, 0.8861], ["Se", "4a", 0.1277, 0.2978, 0.1487], ["Se", "4a", 0.2398, 0.195, 0.8458], ["Se", "4a", 0.2074, 0.2772, 0.5083], ["Se", "4a", 0.2961, 0.009, 0.119]], "relaxed_in": "revPBE", "starting_structure": "a measured one from the Crystallography Open Database", "before_relaxation": {"space_group": "Cc", "cell": {"a": 7.589, "b": 13.182, "c": 12.069, "beta": 98.83}, "sites": [["Na", "4a", 0, 0.0066, 0], ["Na", "4a", 0.1046, 0.2986, 0.6273], ["Cd", "4a", 0.1699, 0.2499, 0.2908], ["Ge", "4a", 0.0473, 0.3611, 0.0121], ["Ge", "4a", 0.3636, 0.0231, 0.764], ["Se", "4a", 0.0953, 0.0565, 0.2735], ["Se", "4a", 0.1267, 0.4323, 0.845], ["Se", "4a", 0.3107, 0.345, 0.1345], ["Se", "4a", 0.35, 0.1882, 0.82], ["Se", "4a", 0.3757, 0.2842, 0.4832], ["Se", "4a", 0.3901, 0.0022, 0.0713]]}}, "measured": ["The calculation began from the structure of COD 7041836 (Li et al., Dalton Transactions, 2017, doi:10.1039/c7dt00087a)."], "notes_on_the_results": {"notes": ["Relaxed Na₂CdGe₂Se₆: space group Cc, 22 atoms in the primitive cell, 33.22 Å³ per atom, 3.53 g/cm³", "Neighbours: Na1 has 5 Se at 3.01 to 3.36 Å. Na2 has 5 Se at 3.03 to 3.40 Å. Cd has 4 Se (2 at 2.70 and 2 at 2.72 Å) [CdSe₄ tetrahedron, angles 101 to 115°]. Ge1 and Ge2 have 4 Se at 2.35 to 2.46 Å [GeSe₄ tetrahedron, angles 93 to 119°]. Se1 has 1 Ge at 2.35 Å, 1 Cd at 2.70 Å (Ge–Se–Cd 102°) and 1 Na at 3.10 Å. Se2 has 2 Ge at 2.43 and 2.45 Å (108° apart) and 1 Na at 3.36 Å. Se3 and Se4 have 1 Ge at 2.36 Å, 1 Cd at 2.70 to 2.72 Å and 2 Na at 3.03 to 3.40 Å. Se5 has 1 Ge at 2.38 Å, 1 Cd at 2.72 Å and 2 Na at 3.01 and 3.03 Å. Se6 has 2 Ge at 2.44 and 2.46 Å (110° apart) and 2 Na at 3.01 and 3.21 Å. The shortest Na–Ge distance is 3.58 Å, Cd–Ge 3.87 Å and Ge–Ge 3.94 Å.", "DFT ends in this structure from a learned potential's guess, which lay near the starting structure.", "Formation energy: −0.602 eV per atom, from bcc Na (space group Im-3m), hcp Cd (space group P6_3/mmc), Ge (space group Fd-3m) and trigonal Se (space group P3_121).", "Magnetism: no moments survive from a start with parallel spins.", "Band gap (revPBE): 1.60 eV, direct, at Γ."]}, "run_times": {"this_calculation": ["The learned potential PET-MAD, first guess at the structure, which DFT may not use (22 atoms): 14 s on 4 vCPUs (AMD EPYC).", "revPBE single point (22 atoms, 18 k-points, spin-polarised): 44 s on 4 vCPUs (AMD EPYC).", "revPBE single point (22 atoms, 63 k-points): 26 s on 16 vCPUs (Intel Xeon).", "revPBE relaxation, 2 runs (22 atoms, 18 k-points): 37 s (2 steps) and 46 s (19 steps) on 16 vCPUs (AMD EPYC).", "revPBE single point with band energies (22 atoms, 18 k-points, bands at 62 k-points): 29 s on 16 vCPUs (AMD EPYC).", "revPBE single point with band energies, 2 runs (22 atoms, 18 k-points): 30 s (bands at 5 k-points) and 34 s (bands at 8 k-points) on 4 vCPUs (AMD EPYC).", "Together these used 45 vCPU-minutes."]}}